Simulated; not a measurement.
{"formula": "Hf6RuBi2", "space_group": "P-62m", "property": "Mössbauer parameters", "of": {"nucleus": "99Ru"}, "method": {"name": "r²SCAN", "program": "dft", "known_error": "In our tests its isomer shifts missed 11 measured ones by 0.06 mm/s on average, of a range of 1.9."}, "notes": ["The parameters are for atoms at rest. Velocities are for the γ ray of 89.4 keV. The coupling is eQVzz, for the excited level's tabulated quadrupole moment Q of +231 mb (Stone, IAEA, INDC(NDS)-0833, 2021).", "The isomer shift is against Ru metal, from the density at the nucleus by a straight line that is fitted to the measured shifts of 11 sites. Four of those are complex ions, which we calculated in salts of our own choice. We haven't compared this nucleus's calculated couplings with measured ones.", "Spin–orbit coupling is left out, which can move the gradients at and beside Hf and Bi. In our tests it moved some heavy elements' by next to nothing, and Bi's in Bi₂Se₃ by over half."], "values": {"sites": {"Ru": {"isomer_shift_mm_per_s": 0.28, "quadrupole_coupling_mm_per_s": 1.36, "Vzz_1e21_V_per_m2": 17.5, "asymmetry": 0, "Vzz_axis": "along c"}}}, "structure": {"cell": {"a": 7.907, "c": 3.627}, "sites": [["Hf", "3f", 0.3906, 0, 0], ["Hf", "3g", 0.7564, 0, 0.5], ["Ru", "1a", 0, 0, 0], ["Bi", "2d", "1/3", "2/3", 0.5]], "relaxed_in": "r²SCAN", "starting_structure": "a calculated one from the Alexandria database"}, "ground_state": {"method": "r²SCAN", "program": "dft", "energy_above_hull_meV_per_atom": 22, "magnetic_order": "none"}, "notes_on_the_results": {"notes": ["By Löwdin's projections, Ru's d orbitals hold 7.37 electrons, and dxy + dx²−y² − (dxz + dyz)/2 − dz² is +0.04, with z along the axis of Vzz. These counts move charge from anions to cations, so they compare only between sites with like neighbours, and to about 0.03 electron. A positive imbalance makes Vzz more positive, but uneven p orbitals, which aren't counted, often outweigh it."]}, "run_times": {"this_property": ["r²SCAN single point with electric field gradients (9 atoms, 2,783 k-points): 31 s on 16 vCPUs (AMD EPYC).", "r²SCAN single point with electric field gradients (9 atoms, 1,152 k-points): 52 s on 4 vCPUs (AMD EPYC).", "r²SCAN single point (9 atoms, 686 k-points): 69 s on 4 vCPUs (AMD EPYC).", "Together these used 16 vCPU-minutes."]}}